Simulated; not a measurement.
{"formula": "Ti7Bi2", "space_group": "P-62m", "property": "optical response and colour of a metal", "method": {"name": "r²SCAN", "program": "dft", "known_error": "In our tests on 21 metals, its reflectance near 633 nm missed the measured one by 4 percentage points in the median, but by 19 to 28 in copper, TiN and AuAl₂, and in an earlier test by 38 in VN."}, "notes": ["The spectrum is that of independent particles, without local fields or spin–orbit coupling. The free electrons' damping isn't calculated, but taken as 0.1 eV. The transitions between bands are smeared by 0.1 eV, and their lifetimes, which would smooth peaks and dips, are left out.", "A reflectance is a flat surface's at normal incidence, and the colour is that of its mirror reflection in daylight. They and ε are means over polarisations. The film is free-standing and has that mean ε, and the sunlight is AM1.5G. The sphere is far smaller than the wavelength, and a value for a range is a mean over photon energy.", "These are the figures of the magnetic order that is given, and can change much with that order. The plasma energy and colour can be far off if the moments are false. Its magnetic order, with its orbitals, has less symmetry than the structure, and so adds to any difference between polarisations. Domains, or warmth, would average that part out.", "The lowest plasmon is taken as the first energy at which ε₁ rises through zero with an ε₂ under 2, or under 5 if that zero is sharp. The strongest peak of energy loss can lie far higher. Over 8 eV ε₁ often grazes zero, so the plasmon can be many eV wide, and another zero could have counted. Its energy hasn't been tested against measurement."], "caution": "The crystal's structure or ground state is in some doubt; see the notes after the results.", "structure": {"cell": {"a": 7.382, "c": 3.693}, "sites": [["Ti", "1a", 0, 0, 0], ["Ti", "3f", 0.384, 0, 0], ["Ti", "3g", 0.7621, 0, 0.5], ["Bi", "2d", "1/3", "2/3", 0.5]], "relaxed_in": "r²SCAN", "starting_structure": "a calculated one from the Open Quantum Materials Database"}, "values": {"unscreened_plasma_energy_of_free_electrons_eV": 1.55, "least_unscreened_plasma_energy_over_polarisations_eV": 1.42, "polarisation_of_plasmon_and_onset": "along c", "lowest_plasmon_eV": 16.98, "interband_onset_eV": null, "reflectance_percent": {"450 nm": 50, "550 nm": 53, "633 nm": 56, "650 nm": 56}, "permittivity_at_633_nm": {"ε1": 2.4, "ε2": 25}, "interband_ε2": {"0.5 eV": 59, "0.75 eV": 49, "1 eV": 39, "1.25 eV": 34, "1.5 eV": 29, "2 eV": 24, "3 eV": 17, "5 eV": 9.8}, "colour_CIELAB": {"L*": 78, "a*": 1, "b*": 4, "C*": 4}, "sunlight_absorbed_by_an_opaque_piece_percent": 44, "daylight_through_a_10_nm_film_percent": 21, "width_of_hyperbolic_range_eV": 0.0, "absorption_of_a_small_sphere_in_water_um2_per_um3": {"400 to 700 nm": 13, "700 to 1350 nm": 4.2}, "mean_interband_ε2_from_800_to_2500_nm": 40}, "ground_state": {"method": "r²SCAN", "program": "dft", "energy_above_hull_meV_per_atom": 90, "magnetic_order": "ferrimagnetic", "kind_of_order_is_decided_in_this_method": false}, "notes_on_the_results": {"notes": ["The free electrons' plasma energy is 1.55 eV (1.4 across c and 1.8 along c). The plasmon is given for light polarised along c, where the crystal conducts best. That polarisation's ε₁ first rises through zero at 0.12 eV, but with an ε₂ of 184 that is too damped to count as a plasmon. The lowest zero that is sharp, or has little loss, is the plasmon at 16.98 eV.", "For light polarised along c, the ε₂ of the transitions between bands is already over 1 at 0.3 eV, the lowest energy that is looked at, so no onset is given. A clear window, in which it stays under 1 just above the plasmon, is looked for only where the plasmon lies under 5 eV.", "At 633 nm, by axis, ε is −0.21 + 24i across c and 7.6 + 26i along c. Depending on the polarisation, it reflects 57% across c and 54% along c, a contrast of 3 points.", "The absorption of a small sphere of it in water has no strong, clear peak between 0.5 and 5 eV, but rises to 53 μm² per μm³ by 5 eV. The sphere's plasmon needs ε₁ near −3.5 and a small ε₂.", "From 2.36 eV to 3.11 eV, ε₁ is negative for one polarisation and positive for another, and that is the widest of several such stretches. But to count as hyperbolic it has to be larger in size than ε₂ in both, and no such range is 0.05 eV wide. Within that stretch it comes nearest at 2.72 eV, where ε is 3.3 + 16i across c and −4.0 + 19i along c.", "The remaining notes are on the crystal's structure and ground state.", "DFT often gives a metal weak moments that the real one lacks, so this one's may not be real.", "In its magnetic order, a distortion shifts atoms by up to 0.02 Å, which is averaged out in the structure that is given."]}, "run_times": {"this_property": ["r²SCAN single point with independent-particle optics (9 atoms, 540 k-points, 270-point k-mesh for the optics, 144 bands, k·p interpolation between the k-points, spin-polarised): 86 s on 16 vCPUs (AMD EPYC)."]}}